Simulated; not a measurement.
{"formula": "SrBe2AsP", "space_group": "I4mm", "property": "effective masses", "method": {"name": "r²SCAN without spin–orbit coupling or phonons, as the bare bands' conductivity masses, averaged over each edge's carriers at 300 K", "program": "The DFT code and BoltzTraP2 26.3.1", "known_error": "In our tests against HSE06 with spin–orbit coupling, r²SCAN's mean masses were 8% off for the electrons of 12 semiconductors and 13% off for the holes of nine, which were mostly too light."}, "notes": ["A carrier's mass is the harmonic mean over directions.", "The distance to the next band is the least at one k-point, among the states within 0.1 eV of the edge.", "Spin–orbit coupling splits a degenerate valence top, and can make the holes' density-of-states mass lighter.", "Coordinates of k are in the reciprocal axes of the conventional cell."], "values": {"electron_mass_mₑ": 0.59, "electron_masses_by_direction_mₑ": {"in the ab plane": 0.43, "along c": 2.3}, "electron_density_of_states_mass_mₑ": 0.89, "effective_density_of_conduction_states_at_300_K_per_cm3": 2.1e+19, "conduction_bottom_at": "zone-boundary point k = (0, 0, 1)", "distance_to_the_next_conduction_band_eV": 0.08, "hole_mass_mₑ": 0.37, "hole_masses_by_direction_mₑ": {"in the ab plane": 0.27, "along c": 1.7}, "hole_density_of_states_mass_mₑ": 1.3, "effective_density_of_valence_states_at_300_K_per_cm3": 3.5e+19, "valence_top_at": "Γ", "distance_to_the_next_valence_band_eV": 0.0}, "structure": {"cell": {"a": 3.732, "c": 12.677}, "sites": [["Sr", "2a", 0, 0, 0], ["Be", "4b", 0, 0.5, 0.2431], ["As", "2a", 0, 0, 0.3499], ["P", "2a", 0, 0, 0.6447]], "relaxed_in": "r²SCAN", "starting_structure": "a calculated one from the Open Quantum Materials Database"}, "ground_state": {"method": "r²SCAN", "program": "dft", "energy_above_hull_meV_per_atom": 4, "magnetic_order": "none"}, "notes_on_the_results": {"notes": ["Two bands meet at the valence top, to within 5 meV.", "The remaining notes are on the crystal's structure and ground state.", "At its size, the gap in r²SCAN is typically 20 to 40% too narrow, by our tests, and can be under half the real one."]}, "run_times": {"this_property": ["r²SCAN single point with band energies, 7 runs (5 atoms, 243 k-points): from 5 s (bands at 1 k-point) to 16 s (bands at 252 k-points) on 4 vCPUs (Intel Xeon), summing to 80 s.", "BoltzTraP2, band interpolation and Boltzmann transport (5 atoms, 5 bands, 723 irreducible k-points): 40 s on 4 vCPUs (AMD EPYC).", "Together these used 8.0 vCPU-minutes."]}}